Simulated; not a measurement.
{"formula": "Mg5Zr", "space_group": "P4/mmm", "property": "electric field gradients and quadrupole couplings", "method": {"name": "r²SCAN", "program": "dft", "known_error": "In our tests on 74 crystals, 83 quadrupole couplings of various elements lay typically 10% from the measured ones, and within 25% four times in five, though small ones can be far off."}, "notes": ["The gradients are for atoms at rest. Vzz is the tensor's principal value of largest size. A coupling is the size of eQVzz/h, for the isotope's tabulated quadrupole moment Q (Stone, IAEA, INDC(NDS)-0833, 2021). A site's number counts its element's sites in the structure's order."], "caution": "Some of these results are doubtful; see the notes after them.", "structure": {"cell": {"a": 3.223, "c": 12.884}, "sites": [["Mg", "1a", 0, 0, 0], ["Mg", "2g", 0, 0, 0.3315], ["Mg", "2h", 0.5, 0.5, 0.165], ["Zr", "1d", 0.5, 0.5, 0.5]], "relaxed_in": "r²SCAN", "starting_structure": "a calculated one from the Alexandria database"}, "values": {"sites": {"Mg1": {"Vzz_1e21_V_per_m2": 0.15, "asymmetry": 0.0, "Vzz_axis": "along c", "isotope": "25Mg", "quadrupole_coupling_size_MHz": 0.712, "highest_NQR_line_MHz": 0.214}, "Mg2": {"Vzz_1e21_V_per_m2": -0.09, "asymmetry": 0.0, "Vzz_axis": "along c", "isotope": "25Mg", "quadrupole_coupling_size_MHz": 0.432, "highest_NQR_line_MHz": 0.13}, "Mg3": {"Vzz_1e21_V_per_m2": 0.18, "asymmetry": 0.0, "Vzz_axis": "along c", "isotope": "25Mg", "quadrupole_coupling_size_MHz": 0.863, "highest_NQR_line_MHz": 0.259}, "Zr": {"Vzz_1e21_V_per_m2": 5.34, "asymmetry": 0.0, "isotope": "91Zr", "quadrupole_coupling_size_MHz": 22.7, "highest_NQR_line_MHz": 6.82}}}, "ground_state": {"method": "r²SCAN", "program": "dft", "energy_above_hull_meV_per_atom": 18, "magnetic_order": "none"}, "notes_on_the_results": {"notes": ["At Mg3, a coarser mesh of k-points changes the gradient by 6%.", "At Zr, a coarser mesh of k-points may change the gradient by up to a quarter, or by 0.04 × 10²¹ V/m² where it is small."]}, "run_times": {"this_property": ["r²SCAN single point with electric field gradients (6 atoms, 2,888 k-points): 7 s on 16 vCPUs (AMD EPYC).", "r²SCAN single point with electric field gradients (6 atoms, 1,452 k-points): 14 s on 4 vCPUs (AMD EPYC).", "Together these used 2.8 vCPU-minutes."]}}